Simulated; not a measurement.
{"material": "amorphous SiO₂/largely crystalline HfO₂ with an oxide layer of 75% Pb and 25% Sm", "family": "dipole layers between amorphous silica and largely crystalline hafnia", "design": {"dopant": "Pb", "codopant": "Sm", "share": 25}, "added_cations_1e14_per_cm2": {"Pb": 5.44, "Sm": 1.81}, "method": "Learned potentials made this structure. NEP89 quenched the two films, and PET-MAD relaxed them, and then, with every mass set to 25 u, melted the middle of the stack at 5000 K, held it at 3200 K for 4.5 ps, cooled it to 1400 K in 9 ps and then to 100 K, and relaxed it. r²SCAN in our DFT code at 500 eV (PAW, Γ point, dipole correction) then relaxed it for up to 12 steps, towards 0.12 eV/Å. Atoms tagged 0 stayed where the potentials put them, and those tagged 2 moved as one body. The undoped stacks' and crystalline oxides' values were calculated beforehand in our DFT code, with the same PAW files. A threshold shift is the vacuum step of a blank, which is the same stack with a layer of HfO₂, less this stack's. The learned potential is poor for open 4f shells, so it melted Y in place of Sm, and only the DFT relaxation tells the two apart. There Sm is trivalent, with its 4f electrons held in the core, so their levels are left out of the gap.", "check_against_measurements": "This method missed its check: for six elements, differences between mean shifts were 0.32 V off, where 0.25 was allowed and predicting no change gives 0.44. That supports a large change's direction, and not its size. The other quantities are unchecked. No measured shift was compared for Pb. No measured shift was compared for Sm.", "limits": "There is no silicon channel, gate metal or fixed charge, and the layer was put at the interface by hand. The potentials have no explicit long-range electrostatics. PET-MAD's energies favour large dipoles more than r²SCAN's do, so it probably exaggerates differences between layers. The slab's free faces can set its gap. The melt's height is fixed by an assumed volume for each oxide, which the added thickness mostly repeats.", "note": "This is one small glass. Its step scatters from glass to glass by 0.6 to 1.2 V, depending on the layer, so only the mean of many is a prediction. A state's shares are as our DFT code divides it among the atoms, and another division would give other shares.", "caution": "Some of these results are doubtful; see the notes after them.", "zero_of_the_shifts": "The blank only adds HfO₂ to HfO₂, which should shift nothing, yet its vacuum step lies 0.26 ± 0.05 V from that of the stack with no layer, for an unknown cause. So the zero of these shifts is unsure by about that much, and those from the blank were mostly more negative than the measured ones.", "threshold_shift_of_all_cells_V": {"mean": -0.701, "standard_error": 0.072, "cells": 126, "mean_from_the_stack_with_no_layer": -0.436}, "r2SCAN": {"vacuum_step_hafnia_less_silica_eV": 0.484, "slab_gap_eV": 3.044, "highest_filled_state_shares": {"O": 0.9, "Si": 0.0, "Hf": 0.04, "Pb": 0.06, "Sm": 0.0}, "lowest_empty_state_shares": {"O": 0.61, "Si": 0.33, "Hf": 0.0, "Pb": 0.05, "Sm": 0.01}, "threshold_shift_V": -1.835, "largest_force_left_eV_per_angstrom": 0.069, "dopants": {"Pb": {"effective_coordination_number": 3.24, "oxygen_bond_angstrom": 2.316, "share_of_its_oxygens_on_Si": 0.3, "share_of_its_oxygens_on_Hf": 0.65}, "Sm": {"effective_coordination_number": 4.83, "oxygen_bond_angstrom": 2.293, "share_of_its_oxygens_on_Si": 0.1, "share_of_its_oxygens_on_Hf": 0.8}}, "Si_O_Si_bridges": 44, "oxygens_on_one_Si": 7, "O_O_bonds": 0}, "structure_from_the_learned_potentials": {"cell_angstrom": [10.5, 10.5, 29.0], "elements": "O O O O Si O O Si O Si O Si O O O O O Si Si O O Si Si Si O Si O O O Si O O O Si Si O O O Si O Si O O Si O Si O O Si O O O O O Si O O O O O O Si O Si Si O O O Si O O Si O O Hf O O O O O Hf O Hf Hf O O O Hf Hf O Hf Hf O O Hf Hf O O O O O O O O O Hf O O Hf Hf O O O O O O O Hf O O O Hf Hf Hf O Hf Hf O O O Hf O O O Hf O O O Hf O Hf O Hf O O Pb Pb O O Pb Pb O Pb O Pb O Sm O Sm O O", "tags": "11101010110011101010101001111111010100000111000000000001100111001111000111221212221211212222211111112212122121221211212111211122221221122111212211111111111111111", "positions_angstrom": [[8.764, 3.821, 12.146], [7.446, 7.853, 9.791], [9.728, 1.448, 11.86], [5.884, 2.443, 5.406], [0.75, 1.17, 11.361], [0.564, 1.267, 5.321], [7.04, 1.993, 11.736], [8.22, 1.629, 8.206], [8.987, 5.954, 8.989], [4.533, 4.9, 10.157], [4.979, 0.571, 7.171], [3.121, 4.092, 7.588], [4.325, 8.59, 14.232], [0.313, 7.588, 9.872], [0.329, 4.852, 10.68], [8.508, 2.124, 5.166], [6.302, 10.432, 13.927], [9.2, 8.319, 5.783], [1.514, 7.528, 8.733], [8.0, 7.351, 5.177], [5.652, 1.045, 9.681], [5.835, 0.018, 8.424], [5.819, 8.836, 13.725], [1.862, 1.843, 8.683], [3.276, 1.653, 5.537], [4.358, 7.744, 8.972], [8.483, 2.212, 9.694], [3.617, 4.99, 8.86], [6.056, 8.404, 12.121], [10.492, 5.887, 9.571], [7.085, 6.001, 11.838], [1.188, 5.951, 8.414], [7.012, 6.582, 7.454], [6.578, 7.255, 11.084], [3.934, 6.487, 6.075], [2.874, 7.957, 9.546], [9.583, 1.3, 7.402], [5.411, 6.386, 5.381], [4.66, 1.943, 6.355], [0.157, 7.94, 5.134], [6.974, 6.236, 5.853], [1.175, 10.202, 11.76], [3.087, 2.255, 9.702], [8.568, 2.451, 11.329], [1.915, 0.639, 7.591], [9.534, 1.0, 5.799], [1.792, 3.168, 7.72], [2.84, 7.321, 5.216], [8.152, 7.243, 8.414], [7.395, 0.229, 8.018], [2.162, 9.77, 5.33], [4.149, 7.168, 7.517], [7.429, 4.682, 5.534], [3.195, 5.057, 6.3], [1.643, 8.293, 5.713], [4.475, 2.123, 11.809], [5.112, 6.615, 10.121], [9.048, 9.944, 5.532], [7.467, 2.858, 7.448], [6.968, 8.373, 14.848], [5.694, 3.765, 10.176], [5.758, 2.203, 10.794], [4.41, 3.12, 7.445], [1.981, 0.748, 5.946], [3.113, 2.815, 11.237], [0.71, 1.471, 9.743], [5.283, 9.06, 8.902], [1.79, 2.329, 12.008], [7.337, 3.072, 5.84], [9.196, 7.953, 7.386], [1.437, 8.235, 7.31], [7.435, 10.042, 15.168], [3.447, 6.68, 16.505], [0.527, 8.831, 20.061], [2.206, 0.356, 23.438], [0.453, 6.754, 23.863], [10.236, 7.254, 13.084], [2.209, 9.602, 21.854], [2.813, 3.354, 17.934], [5.706, 9.61, 21.851], [9.205, 0.357, 23.436], [5.706, 7.083, 22.052], [3.835, 1.616, 17.747], [5.706, 0.36, 23.435], [1.988, 0.864, 18.528], [0.297, 4.209, 18.205], [5.706, 1.833, 22.045], [1.999, 4.057, 19.617], [7.457, 8.196, 22.334], [7.456, 4.314, 23.808], [5.706, 5.609, 23.439], [0.457, 2.942, 22.336], [3.957, 4.313, 23.811], [9.485, 0.882, 18.47], [5.84, 3.951, 19.675], [7.725, 1.832, 17.83], [0.148, 6.365, 16.666], [7.52, 8.388, 20.157], [0.98, 3.785, 15.403], [4.267, 0.302, 19.344], [0.456, 4.312, 23.808], [9.206, 7.078, 22.042], [7.236, 0.243, 19.2], [7.459, 6.756, 23.861], [2.172, 6.031, 19.174], [7.457, 2.946, 22.334], [2.206, 7.075, 22.048], [5.459, 8.286, 18.137], [3.955, 8.194, 22.338], [5.765, 9.514, 19.693], [7.456, 9.564, 23.809], [0.454, 9.562, 23.805], [7.58, 2.878, 20.174], [2.206, 1.825, 22.047], [9.748, 6.231, 19.534], [3.906, 8.319, 20.218], [3.954, 6.755, 23.866], [0.487, 7.208, 18.434], [9.207, 1.828, 22.047], [4.007, 2.685, 15.777], [0.37, 3.156, 20.34], [9.074, 9.713, 19.545], [3.955, 2.946, 22.336], [9.16, 4.305, 19.673], [8.898, 5.359, 14.887], [2.382, 9.822, 19.644], [2.206, 5.606, 23.44], [5.705, 4.361, 21.853], [3.955, 1.505, 23.862], [3.957, 9.563, 23.812], [9.827, 4.236, 16.428], [7.455, 1.507, 23.86], [9.204, 9.606, 21.851], [9.02, 9.895, 14.937], [3.052, 8.608, 15.916], [9.207, 4.355, 21.85], [0.456, 1.503, 23.866], [5.039, 5.414, 18.539], [3.914, 7.0, 18.514], [8.192, 3.933, 17.865], [9.206, 5.608, 23.434], [7.3, 5.383, 19.934], [0.457, 8.191, 22.334], [2.208, 4.354, 21.855], [5.714, 2.455, 18.17], [7.426, 6.77, 18.266], [7.24, 4.59, 13.641], [2.349, 8.524, 18.029], [1.287, 8.679, 15.276], [9.833, 8.911, 11.771], [0.163, 0.763, 16.498], [3.473, 4.436, 11.326], [0.25, 4.994, 12.941], [9.501, 8.598, 17.932], [3.877, 1.074, 14.35], [3.91, 3.304, 20.245], [2.808, 4.468, 16.163], [7.044, 0.42, 16.438], [9.785, 7.706, 15.153], [3.642, 0.035, 16.364], [9.07, 2.321, 16.214]]}, "structure_after_r2SCAN": {"cell_angstrom": [10.5, 10.5, 29.0], "elements": "O O O O Si O O Si O Si O Si O O O O O Si Si O O Si Si Si O Si O O O Si O O O Si Si O O O Si O Si O O Si O Si O O Si O O O O O Si O O O O O O Si O Si Si O O O Si O O Si O O Hf O O O O O Hf O Hf Hf O O O Hf Hf O Hf Hf O O Hf Hf O O O O O O O O O Hf O O Hf Hf O O O O O O O Hf O O O Hf Hf Hf O Hf Hf O O O Hf O O O Hf O O O Hf O Hf O Hf O O Pb Pb O O Pb Pb O Pb O Pb O Sm O Sm O O", "tags": "11101010110011101010101001111111010100000111000000000001100111001111000111221212221211212222211111112212122121221211212111211122221221122111212211111111111111111", "positions_angstrom": [[8.738, 3.827, 12.055], [7.45, 7.825, 9.765], [9.731, 1.455, 11.85], [5.884, 2.443, 5.406], [0.75, 1.134, 11.374], [0.564, 1.267, 5.321], [7.047, 1.957, 11.721], [8.22, 1.629, 8.206], [8.981, 5.93, 8.941], [4.543, 4.866, 10.139], [4.979, 0.571, 7.171], [3.121, 4.092, 7.588], [4.23, 8.156, 13.93], [0.304, 7.527, 9.846], [0.337, 4.73, 10.535], [8.508, 2.124, 5.166], [6.152, 10.135, 13.741], [9.2, 8.319, 5.783], [1.504, 7.504, 8.73], [8.0, 7.351, 5.177], [5.643, 1.016, 9.689], [5.835, 0.018, 8.424], [5.71, 8.539, 13.517], [1.862, 1.843, 8.683], [3.276, 1.653, 5.537], [4.346, 7.748, 8.966], [8.49, 2.191, 9.68], [3.609, 4.971, 8.86], [5.974, 8.295, 11.905], [10.493, 5.853, 9.516], [6.941, 5.834, 11.715], [1.2, 5.932, 8.352], [7.012, 6.582, 7.454], [6.555, 7.131, 10.971], [3.934, 6.487, 6.075], [2.866, 7.948, 9.538], [9.583, 1.3, 7.402], [5.411, 6.386, 5.381], [4.66, 1.943, 6.355], [0.157, 7.94, 5.134], [6.974, 6.236, 5.853], [1.142, 10.182, 11.839], [3.099, 2.246, 9.684], [8.57, 2.43, 11.304], [1.915, 0.639, 7.591], [9.534, 1.0, 5.799], [1.792, 3.168, 7.72], [2.84, 7.321, 5.216], [8.152, 7.243, 8.414], [7.395, 0.229, 8.018], [2.162, 9.77, 5.33], [4.149, 7.168, 7.517], [7.429, 4.682, 5.534], [3.195, 5.057, 6.3], [1.643, 8.293, 5.713], [4.473, 2.093, 11.804], [5.107, 6.565, 10.029], [9.048, 9.944, 5.532], [7.467, 2.858, 7.448], [6.909, 8.034, 14.544], [5.687, 3.715, 10.136], [5.755, 2.176, 10.796], [4.41, 3.12, 7.445], [1.981, 0.748, 5.946], [3.119, 2.794, 11.223], [0.733, 1.42, 9.746], [5.283, 9.054, 8.868], [1.798, 2.308, 11.978], [7.337, 3.072, 5.84], [9.196, 7.953, 7.386], [1.437, 8.235, 7.31], [7.41, 9.689, 14.81], [3.499, 6.192, 16.105], [0.567, 8.171, 19.673], [2.237, -0.332, 23.041], [0.484, 6.067, 23.465], [9.992, 7.024, 12.885], [2.24, 8.915, 21.457], [2.798, 2.72, 17.562], [5.738, 8.922, 21.453], [9.236, -0.331, 23.039], [5.737, 6.395, 21.654], [3.89, 1.05, 17.416], [5.737, -0.328, 23.037], [2.014, 0.288, 18.248], [0.326, 3.604, 17.82], [5.737, 1.145, 21.647], [2.035, 3.422, 19.255], [7.488, 7.509, 21.937], [7.488, 3.627, 23.41], [5.736, 4.922, 23.042], [0.488, 2.254, 21.939], [3.988, 3.626, 23.414], [9.559, 0.271, 18.169], [5.862, 3.344, 19.299], [7.782, 1.255, 17.578], [0.355, 5.788, 16.3], [7.569, 7.73, 19.746], [0.878, 3.159, 15.008], [4.316, -0.351, 18.936], [0.487, 3.624, 23.41], [9.238, 6.39, 21.644], [7.296, -0.385, 18.891], [7.49, 6.069, 23.464], [2.234, 5.387, 18.755], [7.488, 2.259, 21.936], [2.237, 6.388, 21.651], [5.534, 7.648, 17.758], [3.986, 7.507, 21.941], [5.816, 8.878, 19.316], [7.487, 8.877, 23.412], [0.486, 8.874, 23.408], [7.623, 2.237, 19.747], [2.237, 1.138, 21.649], [9.783, 5.619, 19.144], [3.951, 7.67, 19.821], [3.985, 6.067, 23.469], [0.574, 6.592, 18.104], [9.238, 1.141, 21.649], [4.007, 2.136, 15.425], [0.397, 2.521, 19.938], [9.118, 9.069, 19.18], [3.986, 2.258, 21.939], [9.201, 3.707, 19.328], [8.84, 4.996, 14.736], [2.441, 9.215, 19.306], [2.236, 4.918, 23.042], [5.736, 3.673, 21.455], [3.986, 0.818, 23.465], [3.988, 8.876, 23.414], [9.801, 3.686, 16.099], [7.486, 0.819, 23.462], [9.234, 8.918, 21.454], [8.945, 9.579, 14.345], [2.969, 8.118, 15.612], [9.238, 3.667, 21.453], [0.487, 0.816, 23.468], [5.054, 4.783, 18.14], [3.974, 6.402, 18.1], [8.194, 3.405, 17.532], [9.237, 4.92, 23.036], [7.318, 4.774, 19.614], [0.488, 7.504, 21.936], [2.239, 3.666, 21.458], [5.758, 1.857, 17.812], [7.457, 6.109, 17.911], [7.121, 4.43, 13.534], [2.383, 7.939, 17.684], [1.202, 8.294, 15.007], [9.677, 8.962, 11.987], [0.352, 0.4, 16.292], [3.494, 4.412, 11.319], [0.238, 4.912, 12.791], [9.558, 7.985, 17.517], [3.668, 0.578, 14.009], [3.941, 2.62, 19.83], [2.727, 3.966, 15.809], [7.119, -0.138, 16.204], [9.633, 7.308, 15.089], [3.621, -0.498, 16.037], [9.08, 1.766, 15.94]]}, "notes_on_the_results": {"known_limit": "Where our DFT code holds a lanthanide's 4f shell in the core, it uses pslibrary's PAW files with an added f projector. That projector was set by agreement with VASP, so a repeat in VASP isn't wholly independent. "}, "run_times": ["melt and quench of 2 cells with the learned potential PET-MAD, 64 runs (161 atoms): 2,015 to 6,331 s each on 4 vCPUs (AMD EPYC, Intel Xeon).", "r²SCAN relaxation in our DFT code, 127 runs (161 atoms): 126 to 974 s each on 16 vCPUs (AMD EPYC, Intel Xeon).", "HSE06 single point in our DFT code, 4 runs (161 atoms): 677 to 1,255 s each on 16 vCPUs (AMD EPYC, Intel Xeon)."]}